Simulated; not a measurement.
{"formula": "Tl2MoCl6", "space_group": "I4/mmm", "property": "band gap", "method": {"name": "HSE06, without phonons or spin–orbit coupling", "program": "dft", "known_error": "In our one test on a magnet of a 4d or 5d metal HSE06's gap was about 2 eV wider than the measured one, and in 44 magnetic insulators of 3d metals it missed by 0.7 eV on average."}, "notes": ["Those differ slightly, which adds to the error of any difference between the runs, and can by itself fail a check.", "Whether the gap is direct is judged in the zone of the magnetic cell, which is twice as large as the crystal's primitive cell and folds its bands.", "Spin–orbit coupling, which is left out, may narrow this gap.", "In our tests on 202 insulators with thallium, it took 0.15 eV off the gap in the median, and up to 1.0.", "An atomic sphere holds only a third to three quarters of a 4d or 5d ion's spin.", "The remaining notes are on the crystal's structure and ground state.", "r²SCAN+U+rVV10 can choose the wrong magnetic order, or give one to a crystal that really has none.", "With a U, an order of the d orbitals can distort a crystal far more than it really does."], "caution": "The crystal's structure or ground state is in some doubt; see the notes after the results.", "structure": {"cell": {"a": 6.79, "c": 10.158}, "sites": [["Tl", "4d", 0, 0.5, 0.25], ["Mo", "2a", 0, 0, 0], ["Cl", "4e", 0, 0, 0.2392], ["Cl", "8h", 0.247, 0.247, 0]], "relaxed_in": "r²SCAN+U+rVV10 (U = 2.7 eV on Mo)", "starting_structure": "a calculated one from the Materials Project"}, "values": {"band_gap_eV": 1.18, "gap_type": "indirect", "least_direct_gap_eV": 1.51, "band_gap_with_spin_orbit_eV": null, "sizes_of_the_largest_moments_within_atomic_spheres_μB": {"Mo": 1.37}}, "ground_state": {"method": "r²SCAN+U+rVV10", "program": "dft", "energy_above_hull_meV_per_atom": 0, "band_gap_eV": 0.93, "band_gap_with_spin_orbit_eV": 0.89, "magnetic_order": "antiferromagnetic"}, "notes_on_the_results": {"notes": ["HSE06 with spin–orbit coupling isn't set up here for magnets. The change that the coupling makes in r²SCAN+U+rVV10 would leave a gap of 1.14 eV, but what it does to this partly filled shell there needn't hold in HSE06.", "The remaining notes are on the crystal's structure and ground state.", "The crystal's relaxation began in space group Fm-3m with 9 atoms in the primitive cell, and didn't keep that symmetry.", "The gap in r²SCAN+U+rVV10 may be too narrow, but a U on Mo or W can also open a gap in a crystal that is really a metal."]}, "run_times": {"this_property": ["HSE06 single point with band energies (18 atoms, 18 k-points, bands at 6 k-points, spin-polarised): 52 s on 16 vCPUs (AMD EPYC).", "PBEsol+U single point, 2 runs (18 atoms, 8 k-points, spin-polarised): 10 to 11 s each on 4 vCPUs (AMD EPYC).", "PBEsol+U search for the lowest filling of the orbitals (18 atoms, 8 k-points, spin-polarised, light settings): 89 s on 4 vCPUs (AMD EPYC).", "HSE06 single point with band energies (18 atoms, 18 k-points, bands at 6 k-points, spin-polarised): 4.6 min on 16 vCPUs (Intel Xeon).", "Together these used 95 vCPU-minutes."]}}